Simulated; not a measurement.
{"formula": "Ca5Ga2As6", "space_group": "Pbam", "property": "orbital make-up of the electronic states", "method": {"name": "r²SCAN, with Löwdin's projections of the states", "program": "our DFT code", "known_error": "In our tests on 61 crystals, our DFT code and VASP agreed within 0.05 eV on a centre and 1 point on a share nine times in ten, but another choice of orbitals often changes a share by 10 to 60% of itself, and typically moves a centre by 0.1 eV, or by 0.3 for an early metal's d and 0.7 for a metal's p."}, "notes": ["Our DFT code projects the states on free atoms' orbitals, made orthogonal by Löwdin's method, and our own script averages over energy, so counts and shares are approximate.", "A shell's centre is the mean energy of the middle 80% of its filled states, over all its element's atoms, and its marks are the means around their 10% and 90% points. Its count includes its share of the bonds, so a formally empty shell has one too.", "Energies are from the valence-band top, and states are counted down to −17 eV. A shell may have gaps between its marks, so its centre is a mean and needn't be a level. Weight in a distant band can pull a mark far out, and the centre too.", "The shares of the highest filled and the lowest empty state are means over any states that are degenerate with them. Those within 0.3 eV can differ, since a flatter band nearby can outweigh that state.", "The rest of the states lies in shells that aren't named, such as most elements' outer s, or in no orbital, as between the atoms. Most metals' empty p shells aren't projected on, so their neighbours' counts and shares take in part of that weight.", "The empty d shell of Ca is projected on for the shares, and not for the counts.", "The d shell of Ca is wide enough to take in part of the neighbours' states, so its weight in the filled states can be too high."], "caution": "The crystal's structure or ground state is in some doubt; see the notes after the results.", "values": {"filled_shells": {"Ga 4s": {"electrons_per_atom": 1.1, "centre_eV": -7.37, "lower_mark_eV": -11.6, "upper_mark_eV": -4.8}, "Ga 4p": {"electrons_per_atom": 2.0, "centre_eV": null, "lower_mark_eV": null, "upper_mark_eV": -2.0}, "As 4s": {"electrons_per_atom": 1.7, "centre_eV": -10.59, "lower_mark_eV": -12.3, "upper_mark_eV": -6.9}, "As 4p": {"electrons_per_atom": 4.3, "centre_eV": -2.4, "lower_mark_eV": -4.9, "upper_mark_eV": -1.0}}, "shares_within_0.3_eV_of_the_valence_band_top_percent": {"As 4p": 83, "Ca 3d": 15, "Ga 4p": 1, "the rest": 2}, "shares_within_0.3_eV_of_the_conduction_band_bottom_percent": {"As 4p": 33, "Ca 3d": 33, "Ga 4s": 11, "As 4s": 8, "Ga 4p": 8, "the rest": 6}, "shares_of_the_highest_filled_state_percent": {"As 4p": 88, "Ca 3d": 10, "the rest": 2}, "shares_of_the_lowest_empty_state_percent": {"Ca 3d": 34, "As 4p": 29, "Ga 4s": 13, "As 4s": 10, "Ga 4p": 8, "the rest": 6}}, "structure": {"cell": {"a": 11.38, "b": 13.171, "c": 4.144}, "sites": [["Ca", "2a", 0, 0, 0], ["Ca", "4g", 0.0888, 0.2518, 0], ["Ca", "4g", 0.175, 0.5145, 0], ["Ga", "4h", 0.1723, 0.7121, 0.5], ["As", "4g", 0.1613, 0.8185, 0], ["As", "4h", 0.019, 0.407, 0.5], ["As", "4h", 0.1561, 0.0976, 0.5]], "relaxed_in": "r²SCAN", "starting_structure": "a measured one from the Crystallography Open Database"}, "ground_state": {"method": "r²SCAN", "program": "our DFT code", "energy_above_hull_meV_per_atom": 0, "magnetic_order": "none"}, "notes_on_the_results": {"notes": ["Part of Ga 4p lies far down, among the s bands, which pull its lower mark down to −10.8 eV, and can pull its centre too, which comes out at −4.88 eV, so neither is given as a value.", "The remaining notes are on the crystal's structure and ground state.", "In r²SCAN, a gap as narrow as this crystal's is often half the real one, or less."]}, "run_times": {"this_property": ["Our DFT code, r²SCAN single point with density of states, 2 runs (26 atoms, 63 k-points, 350-point k-mesh for the density of states): 66 to 82 s each on 16 vCPUs (AMD EPYC).", "Of these, the runs added for the analysis of the shells (methods run: r²SCAN) used 18 vCPU-minutes.", "Of these, the runs added for the analysis of the band edges (methods run: r²SCAN) used 22 vCPU-minutes.", "A calculation may also rest on runs that weren't added for it."]}}